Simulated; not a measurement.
{"formula": "RbPbRhF6", "space_group": "Imma", "property": "band gap", "method": {"name": "HSE06, without phonons or spin–orbit coupling, but for the values that name the coupling", "program": "dft", "known_error": "In our tests on 13 compounds of Ru, Rh or Os without moments, to which it gave under 2.3 eV, HSE06's gap was always wider than the measured one, by 0.35 eV on average."}, "notes": ["If this gap lies between the filled and the empty d levels of Rh, excitations within that shell can absorb light far below it.", "The change that spin–orbit coupling makes to the gap is from HSE06 made self-consistent with it.", "In our tests on five halides of Tl or Pb, HSE06's gap with the coupling was 0.4 to 1.0 eV narrower than the measured one.", "Coordinates of k are in the reciprocal axes of the conventional cell."], "structure": {"cell": {"a": 7.423, "b": 8.084, "c": 10.387}, "sites": [["Rb", "4e", 0, 0.25, 0.594], ["Pb", "4a", 0, 0, 0], ["Rh", "4c", 0.25, 0.25, 0.25], ["F", "4e", 0, 0.25, 0.1813], ["F", "4e", 0, 0.25, 0.8746], ["F", "16j", 0.2098, 0.0779, 0.3818]], "relaxed_in": "r²SCAN", "starting_structure": "a calculated one from the Alexandria database"}, "values": {"band_gap_eV": 2.95, "gap_type": "direct", "valence_top_at": "Γ", "conduction_bottom_at": "Γ", "least_direct_gap_eV": 2.95, "band_gap_with_spin_orbit_eV": 2.93, "gap_type_with_spin_orbit": "indirect, but nearly direct", "least_direct_gap_with_spin_orbit_eV": 2.95}, "ground_state": {"method": "r²SCAN", "program": "dft", "energy_above_hull_meV_per_atom": 33, "band_gap_eV": 1.35, "band_gap_with_spin_orbit_eV": 1.32, "magnetic_order": "none"}, "notes_on_the_results": {"notes": ["The conduction bands are as low at the zone-boundary point k = (0, 0, 1), to within 0.01 eV."]}, "run_times": {"this_property": ["HSE06 single point, 2 runs (18 atoms): 8 s (16 k-points) and 29 s (4×4×4 k-mesh) on 16 vCPUs.", "HSE06+SOC single point (18 atoms, 16 k-points): 37 s on 16 vCPUs (AMD EPYC).", "Together these used 20 vCPU-minutes."]}}